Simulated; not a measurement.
{"formula": "Ti2AlC", "space_group": "P6_3/mmc", "property": "sound speeds, the Debye temperature, and rough estimates of the thermal conductivity", "method": {"name": "Christoffel's equation for sound, starting from the crystal as relaxed in optB86b-vdW", "program": "VASP 6.6.1", "run_in": "optB86b-vdW", "by_quantity": ["Debye temperature, longitudinal speed of sound, transverse speed of sound: optB86b-vdW, from the elastic constants"], "in_general": "The elastic constants, from strained cells in the ground state's own method, give the speeds and the Debye temperature. Cahill's model gives the conductivity of a glass, and Slack's formula a rough one for the crystal, with no scattering calculated and the anharmonicity guessed from Poisson's ratio. In our test on 51 measured crystals, with r²SCAN's elastic constants, Slack's was typically off by a factor of 2.6, either way. The ground state's own program gives the stresses. Our own scripts fit the elastic constants to them, and apply the published formulas."}, "structure": {"cell": {"a": 3.054, "c": 13.67}, "sites": [["Ti", "4f", "1/3", "2/3", 0.5837], ["Al", "2c", "1/3", "2/3", 0.25], ["C", "2a", 0, 0, 0]], "relaxed_in": "optB86b-vdW", "starting_structure": "a calculated one from the Materials Project"}, "values": {"longitudinal_sound_speed_of_a_polycrystal_in_km/s": 8.57, "shear_sound_speed_of_a_polycrystal_in_km/s": 5.36, "Debye_mean_of_the_sound_speeds_in_km/s": 5.9, "highest_sound_speed_in_any_direction_in_km/s": 8.74, "lowest_sound_speed_in_any_direction_in_km/s": 5.27, "acoustic_impedance_of_a_polycrystal_in_MRayl": 34.7, "Debye_temperature_from_the_elastic_constants_in_K": 733, "least_lattice_thermal_conductivity_at_300_K_by_Cahill's_model_in_W/(m_K)": 1.38, "lattice_thermal_conductivity_at_300_K_by_Slack's_formula_in_W/(m_K)": null}, "notes_on_the_results": {"notes": ["Sound, from the elastic constants by VASP's optB86b-vdW: in a polycrystal 8.57 km/s lengthwise and 5.36 in shear, from a bulk modulus of 142 GPa, a shear modulus of 117 GPa and a density of 4.05 g/cm³. Its acoustic impedance is 34.7 MRayl.", "The three waves' speeds in km/s are 8.74, 5.50 and 5.27 along a; 8.29, 5.27 and 5.27 along c. Over all directions they range from 5.27 to 8.74.", "Debye temperature: 733 K, from a mean speed of 5.90 km/s, which is over the single crystal's directions and weights the slowest waves most.", "Cahill's model gives 1.38 W/(m K) at 300 K for the conductivity that its lattice would have as a glass, which is roughly the least that it could have.", "In optB86b-vdW it is a metal, whose electrons carry and scatter heat, so Slack's estimate is left out."]}, "run_times": {"this_calculation": ["The learned potential PET-OMat, finite-difference Hessian to precondition DFT's relaxation, 4 runs (8 atoms): 8 to 10 s each on 4 vCPUs (AMD EPYC), summing to 34 s.", "VASP, optB86b-vdW relaxation in a fixed cell for the elastic constants, 4 runs (8 atoms, 2,420 k-points): from 4.9 min (2 steps) to 20 min (3 steps) on 16 vCPUs, summing to 50 min.", "Together these used 13 vCPU-hours."]}}